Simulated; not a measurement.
{"formula": "Al2CTe", "space_group": "I-42d", "property": "pair of antisites", "of": {"defect": "Al and Te on each other's sites", "charge": 0}, "method": {"name": "r²SCAN supercell, relaxed in a fixed cell", "program": "dft", "known_error": "It wasn't checked against measurement; in our tests larger cells changed it by up to 0.52 eV, and may change it by more where the two atoms aren't neighbours or leave their sites."}, "notes": ["Two nearby atoms of unlike elements, from among Al and Te, were exchanged in a supercell of 64 atoms that repeats every 10.9 Å, and all atoms were relaxed in the fixed cell.", "Only the neutral defect was calculated, though in a crystal with a gap a charged one may cost less.", "The values leave out spin–orbit coupling.", "The remaining notes are on the crystal's structure and ground state.", "With spin–orbit coupling a gap in r²SCAN is usually too narrow, so it needn't be nearer the real one than the gap without."], "caution": "The crystal's structure or ground state is in some doubt; see the notes after the results.", "values": {"energy_to_exchange_two_nearby_atoms_eV": 5.72}, "structure": {"cell": {"a": 5.453, "c": 10.042}, "sites": [["Al", "8d", 0.1352, 0.25, 0.125], ["C", "4a", 0, 0, 0], ["Te", "4b", 0, 0, 0.5]], "relaxed_in": "r²SCAN", "starting_structure": "a calculated one from the Alexandria database"}, "ground_state": {"method": "r²SCAN", "program": "dft", "energy_above_hull_meV_per_atom": 103, "magnetic_order": "none"}, "notes_on_the_results": {"notes": ["The pair is Al–Te (2.72 Å), whose exchange takes 5.72 eV.", "The mean distance to the atoms that were nearest to each site goes from 1.99 to 2.22 Å with Te on Al's site (2 C) and from 2.72 to 2.67 Å with Al on Te's site (1 Te and 3 Al, which end at 2.55 to 2.82 Å). The only distance that shortens by 0.4 Å or more, to under 3.6 Å, is Te–Te, from 4.07 to 3.48 Å. One Te atom moves by 0.6 Å.", "The crystal's gap in r²SCAN is 1.08 eV, and the swap leaves 4.0 electrons in it, about 0.5 eV above the valence band (from 0.3 to 0.7 eV in this cell).", "A learned potential (PET-OMat) gave DFT its first guess, and found no other low minimum by pushing the atoms around this pair, leaving aside any in which it goes back.", "The remaining notes are on the crystal's structure and ground state.", "Without spin–orbit coupling, a narrow gap in r²SCAN of a compound of Sb, Te, Hg or Tl can be too wide as well as too narrow."]}, "run_times": {"this_property": ["The learned potential PET-OMat, relaxations of a supercell with an antisite pair (64 atoms, 1 defect position): 46 s on 16 vCPUs (AMD EPYC).", "r²SCAN relaxation in a fixed cell (64 atoms, 9 k-points, 10 steps): 48 s on 16 vCPUs (Intel Xeon 6975P-C).", "r²SCAN relaxation in a fixed cell (64 atoms, 9 k-points, 4 steps): 4 s on one H100 GPU.", "r²SCAN single point, 4 runs: from 3 s (8 atoms, 72 k-points) to 6.6 min (64 atoms, 9 k-points, spin-polarised) on 4 vCPUs (Intel Xeon), summing to 10 min.", "r²SCAN single point (64 atoms, 16 k-points): 3 s on one H100 GPU.", "Together these used 67 vCPU-minutes and 7 s of an H100.", "Its runs, timed or not, include those on the perfect crystal."]}}